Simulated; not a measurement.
{"material": "amorphous Al₆₀Si₂₂Ti₁₈ oxide", "family": "silicate glasses and oxynitrides", "design": {"base": "Al", "second": "Si", "second_percent": 22, "third": "Ti", "third_percent": 18, "fourth": null, "fourth_percent": 0, "nitrogen": 0}, "nominal_atomic_percent": {"Al": 22.22, "O": 62.96, "Si": 8.15, "Ti": 6.67}, "method": "One cell of this glass, which learned potentials quenched from the melt and DFT then relaxed. One cell's values scatter about the glass's. Springs kept the hot anions from pairing. So fast a quench leaves more disorder than a real glass has, and the composition may really crystallise or unmix. VASP then calculated the cells in r²SCAN+rVV10 at one k-point, without spin. A learned potential proposes how the ions follow a strain or a field, and directions in which it slides are pinned. That can leave one cell's modulus a fifth too high. The moduli are Voigt's averages, an upper bound. Neighbours are counted within 1.32 times the cation's usual distance to its three nearest anions, and their means are over the cations. The mean bond length averages each kind of bond's median. The formation energy is from the elements' crystals and molecules, with no correction. The electrons' responses are plain r²SCAN's. The spectrum is of independent electrons on a finer mesh, with the empty bands raised by HSE06's shift. Tauc's line is fitted where α is 30,000 to 200,000 per cm, and no gap is given where it ends well below the cells' lowest transitions. The index is at 633 nm, from ε∞ in a finite field, with that spectrum's dispersion.", "check_against_measurements": {"summary": "Against measurements on dense films and bulk glasses of oxides and oxynitrides, this method's mean error, and its root-mean-square error in a change, were: density 1% low and 5% (45 cases); Young's modulus 18% low and 21% (29 cases); index 1% high and 3% (34 cases); dielectric constant κ 3% low and 37% (76 cases); Tauc gap 13% low and 23% (31 cases, and 1 with no value). Over amorphous materials of all sorts, they were 1% high and 2% for 50 bond lengths, and 1% high and 13% for 53 coordination numbers. No formation energy or thermal conductivity was compared.", "properties": {"density": {"bar": "met", "least_change_taken_as_resolved": "12%"}, "Young's modulus": {"bar": "missed, with an error in a change of 21% (23% among films), against a bar of 11% and 64% for predicting no change", "least_change_taken_as_resolved": "26%"}, "refractive index": {"bar": "missed, with an error in a change of 4.1% among films, against a bar of 3.5% and 19% for predicting no change", "least_change_taken_as_resolved": "7%"}, "dielectric constant κ": {"bar": "missed, with an error in a change of 37% (45% among films), against a bar of 15% and 90% for predicting no change", "least_change_taken_as_resolved": "45%"}, "Tauc gap": {"bar": "missed, with an error in a change of 23%, against a bar of 9% and 39% for predicting no change", "least_change_taken_as_resolved": "26%"}, "mean bond length": {"bar": "missed, with an error in a change of 2.7% among films, against a bar of 2% and 22% for predicting no change", "least_change_taken_as_resolved": "4%"}, "mean coordination number": {"bar": "missed, with an error in a change of 13% (15% among films), against a bar of 10% and 69% for predicting no change", "least_change_taken_as_resolved": "17%"}}}, "atoms_in_the_cell": {"Al": 22, "O": 63, "Si": 8, "Ti": 7}, "density_g_per_cm3": 3.098, "youngs_modulus_gpa": 112.389, "mean_coordination": 4.568, "mean_bond_length_angstrom": 1.804, "formation_energy_ev_per_atom": -3.154, "static_dielectric_constant": 9.607, "refractive_index": 1.774, "tauc_gap_ev": 4.165, "bulk_modulus_gpa": 85.351, "shear_modulus_gpa": 43.884, "electronic_dielectric_constant": 3.059, "hse06_gap_between_levels_at_gamma_ev": 3.856, "failures": [], "structure_from_the_learned_potential": {"cubic_cell_side_angstrom": 10.523, "positions_angstrom": {"Al": [[9.708, 10.38, 5.966], [8.437, 0.591, 3.158], [6.046, 0.786, 4.46], [8.989, 4.819, 0.006], [7.334, 10.41, 7.193], [6.287, 5.102, 0.848], [5.824, 3.943, 5.089], [8.094, 5.525, 3.77], [1.8, 1.933, 6.831], [3.834, 0.109, 9.859], [10.483, 4.766, 7.445], [4.617, 7.775, 0.339], [8.048, 2.758, 5.784], [9.395, 2.423, 8.223], [7.253, 7.821, 5.958], [3.645, 2.89, 3.726], [2.973, 5.676, 0.703], [10.338, 2.18, 1.538], [9.966, 7.96, 0.561], [0.183, 5.306, 2.02], [6.115, 7.132, 3.046], [5.822, 9.926, 1.623]], "O": [[7.853, 1.522, 4.52], [5.663, 5.617, 5.901], [4.339, 9.525, 0.621], [2.451, 2.144, 4.746], [4.695, 10.083, 4.17], [6.361, 2.962, 6.451], [8.341, 1.782, 9.546], [0.335, 7.814, 9.622], [1.503, 10.32, 3.68], [1.014, 1.735, 0.403], [7.451, 7.134, 4.331], [5.515, 8.303, 6.142], [8.347, 8.599, 0.216], [9.007, 0.972, 1.551], [2.598, 0.298, 6.786], [7.568, 4.149, 4.632], [0.372, 1.272, 5.673], [6.868, 5.629, 2.475], [2.185, 10.382, 9.497], [4.792, 5.033, 8.55], [8.188, 9.277, 6.133], [0.235, 2.115, 3.214], [5.463, 7.682, 9.281], [6.797, 10.454, 3.002], [3.397, 5.986, 6.861], [2.97, 4.151, 10.241], [6.602, 0.525, 0.487], [2.903, 7.185, 10.241], [4.564, 7.384, 3.968], [0.443, 9.308, 6.546], [0.399, 7.87, 4.289], [5.99, 8.172, 1.672], [7.394, 6.069, 10.195], [7.27, 6.996, 7.557], [3.048, 3.063, 2.134], [4.879, 0.285, 8.482], [9.557, 10.048, 4.052], [2.404, 8.272, 7.948], [9.676, 6.255, 0.944], [7.468, 9.657, 8.759], [1.826, 5.772, 4.675], [0.583, 1.699, 8.32], [5.997, 0.516, 6.252], [5.964, 2.642, 8.871], [2.926, 8.499, 5.539], [10.112, 10.352, 9.802], [0.125, 8.831, 1.888], [4.693, 6.086, 1.023], [10.023, 3.878, 1.291], [9.683, 4.239, 9.0], [1.455, 3.804, 7.075], [8.661, 1.082, 7.022], [7.593, 3.823, 0.517], [9.896, 5.585, 3.654], [5.268, 2.347, 4.1], [9.325, 3.478, 6.749], [4.053, 1.625, 0.114], [1.811, 5.733, 1.919], [10.225, 6.081, 6.265], [4.17, 4.473, 4.365], [1.493, 5.763, 8.572], [5.297, 3.578, 0.9], [3.466, 2.705, 7.504]], "Si": [[0.326, 6.37, 4.833], [0.32, 9.216, 3.407], [0.911, 0.768, 9.668], [4.429, 8.765, 4.994], [2.032, 9.319, 6.743], [3.747, 3.043, 0.701], [1.144, 1.31, 4.234], [1.724, 7.337, 9.059]], "Ti": [[6.608, 2.348, 10.439], [3.542, 6.039, 5.049], [5.094, 1.756, 7.506], [2.934, 4.507, 8.125], [5.287, 6.351, 7.517], [7.276, 7.714, 9.32], [8.397, 10.522, 10.268]]}}, "structure_relaxed_by_dft": {"cubic_cell_side_angstrom": 10.503, "positions_angstrom": {"Al": [[9.684, 10.362, 5.959], [8.423, 0.581, 3.152], [6.04, 0.779, 4.447], [8.96, 4.814, 0.005], [7.312, 10.382, 7.185], [6.265, 5.083, 0.841], [5.826, 3.937, 5.081], [8.075, 5.504, 3.76], [1.795, 1.943, 6.81], [3.835, 0.101, 9.822], [10.452, 4.763, 7.43], [4.603, 7.761, 0.34], [8.046, 2.736, 5.775], [9.376, 2.426, 8.211], [7.25, 7.795, 5.95], [3.644, 2.892, 3.731], [2.961, 5.668, 0.707], [10.324, 2.179, 1.532], [9.952, 7.948, 0.564], [0.179, 5.289, 2.015], [6.104, 7.113, 3.036], [5.806, 9.905, 1.614]], "O": [[7.842, 1.503, 4.514], [5.695, 5.589, 5.915], [4.327, 9.511, 0.615], [2.447, 2.162, 4.763], [4.682, 10.063, 4.148], [6.355, 2.943, 6.441], [8.314, 1.778, 9.52], [0.322, 7.813, 9.593], [1.519, 10.313, 3.676], [1.024, 1.733, 0.401], [7.437, 7.115, 4.319], [5.509, 8.275, 6.124], [8.33, 8.593, 0.246], [8.995, 0.971, 1.548], [2.609, 0.309, 6.77], [7.568, 4.121, 4.619], [0.367, 1.272, 5.667], [6.844, 5.604, 2.471], [2.185, 10.352, 9.461], [4.773, 5.03, 8.566], [8.174, 9.258, 6.121], [0.242, 2.127, 3.207], [5.453, 7.675, 9.263], [6.79, 10.423, 2.989], [3.4, 5.964, 6.852], [2.941, 4.147, 10.227], [6.58, 0.531, 0.483], [2.887, 7.172, 10.225], [4.555, 7.362, 3.952], [0.442, 9.298, 6.552], [0.42, 7.86, 4.285], [5.981, 8.153, 1.662], [7.378, 6.056, 10.18], [7.27, 6.989, 7.553], [3.038, 3.037, 2.141], [4.904, 0.277, 8.462], [9.549, 10.027, 4.043], [2.415, 8.252, 7.929], [9.661, 6.246, 0.939], [7.466, 9.628, 8.747], [1.811, 5.741, 4.684], [0.583, 1.697, 8.299], [5.984, 0.5, 6.232], [5.924, 2.667, 8.843], [2.919, 8.479, 5.525], [10.091, 10.336, 9.781], [0.15, 8.82, 1.877], [4.68, 6.073, 1.015], [9.994, 3.869, 1.283], [9.659, 4.23, 8.985], [1.443, 3.803, 7.058], [8.637, 1.08, 7.012], [7.57, 3.81, 0.512], [9.874, 5.579, 3.642], [5.265, 2.343, 4.098], [9.314, 3.47, 6.731], [4.015, 1.622, 0.083], [1.806, 5.724, 1.932], [10.179, 6.084, 6.257], [4.171, 4.471, 4.366], [1.478, 5.757, 8.541], [5.271, 3.565, 0.883], [3.456, 2.715, 7.494]], "Si": [[0.314, 6.358, 4.825], [0.339, 9.204, 3.399], [0.916, 0.767, 9.641], [4.423, 8.744, 4.977], [2.036, 9.309, 6.733], [3.718, 3.028, 0.696], [1.146, 1.322, 4.232], [1.716, 7.331, 9.04]], "Ti": [[6.592, 2.344, 10.402], [3.521, 6.033, 5.044], [5.083, 1.759, 7.479], [2.917, 4.506, 8.111], [5.291, 6.327, 7.515], [7.266, 7.706, 9.306], [8.383, 10.493, 10.262]]}}, "run_times": ["melt and quench on the learned potential PET-MAD-S 1.6 (with VASP's single points, to correct its pressure), 6 runs (97 to 100 atoms): 6,157 to 6,892 s each on 4 vCPUs (AMD EPYC).", "r²SCAN+rVV10 relaxation in VASP, 6 runs (97 to 100 atoms): 379 to 1,266 s each on 16 vCPUs (AMD EPYC).", "r²SCAN response to a field in VASP, 4 runs (97 to 100 atoms): 1,277 to 1,720 s each on 16 vCPUs (AMD EPYC, Intel Xeon).", "r²SCAN+rVV10 force constants in VASP, 4 runs (97 to 100 atoms): 704 to 968 s each on 16 vCPUs (AMD EPYC).", "r²SCAN+rVV10 elastic constants in VASP, 6 runs (97 to 100 atoms): 664 to 1,671 s each on 16 vCPUs (AMD EPYC).", "HSE06 levels in VASP, 4 runs (97 to 100 atoms): 122 to 237 s each on 16 vCPUs (AMD EPYC).", "r²SCAN optical spectrum in VASP, 4 runs (97 to 100 atoms): 384 to 660 s each on 16 vCPUs (AMD EPYC, Intel Xeon)."]}